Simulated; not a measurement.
{"formula": "PrZn3P3", "space_group": "P6_3/mmc", "property": "effective masses", "method": {"name": "r²SCAN without spin–orbit coupling or phonons, as the bare bands' conductivity masses, averaged over each edge's carriers at 300 K", "program": "Our DFT code and BoltzTraP2 26.3.1"}, "notes": ["A carrier's mass is the harmonic mean over directions.", "The distance to the next band is the least at one k-point, among the states within 0.1 eV of the edge.", "Real 4f levels, which are left out, can lie within the gap, and then take the place of a band edge.", "Spin–orbit coupling splits a degenerate valence top, and can make the holes' density-of-states mass lighter.", "The remaining notes are on the crystal's structure and ground state.", "Pr is calculated as trivalent, with its 4f electrons held in the core, so their moment and levels are left out. Its PAW file is pslibrary's, regenerated with an added f projector that was set by agreement with VASP."], "caution": "Some of these results are doubtful; see the notes after them.", "structure": {"cell": {"a": 4.032, "c": 20.11}, "sites": [["Pr", "2a", 0, 0, 0], ["Zn", "2c", "1/3", "2/3", 0.25], ["Zn", "4f", "1/3", "2/3", 0.6308], ["P", "2d", "1/3", "2/3", 0.75], ["P", "4f", "1/3", "2/3", 0.0895]], "relaxed_in": "r²SCAN", "starting_structure": "a measured one from the Crystallography Open Database"}, "values": {"electron_mass_mₑ": 0.45, "electron_masses_by_direction_mₑ": {"in the ab plane": 0.38, "along c": 0.68}, "electron_density_of_states_mass_mₑ": 1.1, "effective_density_of_conduction_states_at_300_K_per_cm3": 2.9e+19, "conduction_bottom_at": "M", "distance_to_the_next_conduction_band_eV": 0.03, "hole_mass_mₑ": 0.44, "hole_masses_by_direction_mₑ": {"in the ab plane": 0.37, "along c": 0.69}, "hole_density_of_states_mass_mₑ": 0.71, "effective_density_of_valence_states_at_300_K_per_cm3": 1.5e+19, "valence_top_at": "Γ", "distance_to_the_next_valence_band_eV": 0.0}, "ground_state": {"method": "r²SCAN", "program": "our DFT code", "energy_above_hull_meV_per_atom": 0, "magnetic_order_without_4f_moments": "none"}, "notes_on_the_results": {"notes": ["Two bands meet at the valence top.", "The gap of these bands, 0.14 eV, is well under HSE06's, 0.46, so their edges may be other states than the real ones, or have other shapes.", "The remaining notes are on the crystal's structure and ground state.", "In r²SCAN, a gap as narrow as this crystal's is often half the real one, or less."], "on_the_method": {"known_error": "These bands' gap is far from HSE06's, which our tests don't cover, and a light band's mass can then be off by a factor of two or more."}}, "run_times": {"this_property": ["Our DFT code, r²SCAN single point with band energies (14 atoms, 128 k-points, bands at 28 k-points): 14 s on 4 vCPUs (AMD EPYC).", "Our DFT code, r²SCAN single point with band energies, 5 runs (14 atoms, 128 k-points): from 10 s (bands at 94 k-points) to 16 s (bands at 320 k-points) on 16 vCPUs (AMD EPYC), summing to 60 s.", "BoltzTraP2, band interpolation and Boltzmann transport (14 atoms, 7 bands, 434 irreducible k-points): 11 s on 4 vCPUs (Intel Xeon).", "Together these used 18 vCPU-minutes."]}}